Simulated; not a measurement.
{"step": "Hf(MeCp)(NH)* + H* → Hf(NH)* + MeCpH*", "abbreviations": {"MeCpH": "1-methylcyclopentadiene, C6H8", "MeCp": "methylcyclopentadienyl, C6H7"}, "face": "HfN(100)", "about": "Part of a network of reactions for the thermal atomic layer deposition of HfN on itself. The slab was cut from the crystal at rev-vdW-DF2's lattice (a = 4.529 Å), and is 6.9 Å thick, with its lowest 50% of atoms held and Hf and N outermost. In rev-vdW-DF2 it had the lowest surface energy of 6 endings with the film's own formula, of 6 low-index faces that aren't polar, each in its smallest cell. In rev-vdW-DF2's tests of this slab with Cl, CO and an adatom, a finer k-mesh than the energies' moved an energy of adsorption by up to 0.02 eV (1.1%), a wider cell (where the site was the same) by 0.01 eV (0.6%), and more held layers by 0.07 eV (3.0%), where the percentages are of those energies' mean size. Its low work function can bring the program's warning of density in the vacuum, but 7.5 Å more vacuum moved the energies of NH₃, NH₂ and Br by at most 0.001 eV (0.1% of their binding). Vibrations are taken on a rigid slab, so by the reduced mass the stretch of a bond to one of its N, other than H's, can be a quarter or more too low.", "method": "Plane-wave PAW DFT in our DFT code. rev-vdW-DF2 made the structures and vibrations, from starts that learned potentials proposed, and r²SCAN+rVV10, optB88-vdW and RPBE are single points on those structures. optB88-vdW is close kin to rev-vdW-DF2, so their agreement shows little, and RPBE has no dispersion, so it binds large fragments too weakly. A star marks what is adsorbed. Each fragment is alone in its cell on a clean face, where a film that grows is crowded and rough. Energies are electronic, with no zero-point energy unless they say so. The slab is Hf40N40, with its lowest 40 atoms held, in a cell of 1.03 nm² by 27.5 Å, with a dipole correction. Its k-mesh is 2×2 shifted for structures and 3×3 for energies, which are extrapolated from a Gaussian smearing of 0.2 eV. Each energy had a search for lower electronic states. rev-vdW-DF2's also tested for a magnet, and the other methods have spin only where it found one. Wavenumbers are with the slab held still, so by the reduced mass the stretch of a bond to one of its atoms is too low, by up to about half where that atom is much the lighter. Reactants and products are each at their lowest found, and apart, from runs that aren't among those timed here. Atoms count as bonded within 1.22 times the sum of their covalent radii plus 0.1 Å, and hollows of different stacking aren't told apart.", "search": "The learned potential PET-MAD began 64 scans, and refined the lowest, which it also tried at 24 other places. Another learned potential climbed from 32 copies of the lowest tops. DFT tried 3 of the lowest paths, and a lower one may exist. Moves between sites and conformers are taken to be faster than the step. One calculator jumped between all these structures, which is the likely cause of any warning on its trajectory's energy.", "known_errors": ["Against 15 barriers of small molecules on Ru, Rh, Ir and NiAl, derived from measurements (three are those of functionals that match molecular beams, one of them RPBE), the mean absolute error was 0.41 eV (46% of the mean size) in rev-vdW-DF2, 0.50 (55%) in r²SCAN+rVV10, 0.35 (39%) in optB88-vdW and 0.16 (18%) in RPBE. On average rev-vdW-DF2 put the 7 from the gas 0.56 eV (77%) too low, the 5 splittings on the surface 0.29 eV (31%) too low and the 3 recombinations 0.28 eV (22%) too high. In rev-vdW-DF2, 29 differences between them of over 0.2 eV (0.87 on average) were 58% off, and 86% had the right sign. So rev-vdW-DF2 missed our pass mark (0.2 eV and 25%, with differences under 50% off and 85% right in sign). RPBE met it. Trends between faces are barely tested. No measured case had a halogen, a precursor or a large ligand, or was on Mo or a silicide.", "In all 26 whole reactions that were checked against tabulated enthalpies (of metal halides, carbonyls and RuO₄), all four methods put the way from the gaseous precursor to the film too far uphill, by a mean 1.6 to 1.9 eV a molecule (47% to 57% of the mean size). Their spread doesn't show this error, and how it's shared among the steps is unknown.", "A random 162 steps were searched again on PET-MAD alone, about three times as hard and from another seed. In rev-vdW-DF2 its top was over 0.1 eV lower (about 14% of a typical barrier) in 24, and that much higher in 11. Only 10 of the lower ones were converged saddles that lead to the products, and those were at most 0.5 eV lower.", "As a test of the program alone, VASP made r²SCAN+rVV10 single points on the same structures for 1099 steps of smaller fragments without spin. Its barriers differed from our DFT code's by a mean 0.004 eV (0.6% of their mean size), and by at most 0.03."], "outcome": "The top is a saddle that was converged on DFT's forces, with a negative curvature along its mode. DFT relaxations from its two sides gave the structures before and after it. Those could stop at 0.05 eV/Å, so either may be a shelf and no true minimum. It's the highest point of a path of several stages, not all of which DFT followed.", "top_above_the_reactants_eV": {"rev-vdW-DF2": 2.19, "r²SCAN+rVV10": 2.36, "optB88-vdW": 2.21, "RPBE": 2.65, "range": "0.46 eV, 20% of their mean size (0.17 eV without RPBE)"}, "reaction_energy_eV": {"rev-vdW-DF2": 1.71, "r²SCAN+rVV10": 1.82, "optB88-vdW": 1.67, "RPBE": 2.03, "range": "0.36 eV, 20% of their mean size (0.15 eV without RPBE)", "signs": "agree"}, "rates": {"about": "By transition-state theory, at kT/h over the highest in free energy of the top and the two sides, with no tunnelling, diffusion or count of equivalent paths. Where two fragments meet, a constant is per site, and is to be multiplied by both coverages. The adsorbate's atoms vibrate harmonically on a rigid slab, with imaginary modes and those under 50 cm⁻¹ raised to that, which understates the entropy of what is loosely bound.", "°C": [200, 300, 400], "forward": {"rev-vdW-DF2_zero_point_change_to_the_top_eV": 0.03, "rev-vdW-DF2_prefactor_over_the_top_at_300_°C_per_s": "7.0e+11", "log10_rate_constant_per_s": {"rev-vdW-DF2": [-11.8, -7.7, -4.8], "r²SCAN+rVV10": [-13.6, -9.2, -6.1], "optB88-vdW": [-12.0, -7.9, -4.9], "RPBE": [-16.7, -11.8, -8.3], "range": [4.9, 4.1, 3.5], "range_without_RPBE": [1.8, 1.5, 1.3]}}, "backward": {"rev-vdW-DF2_zero_point_change_to_the_top_eV": -0.02, "rev-vdW-DF2_prefactor_over_the_top_at_300_°C_per_s": "1.9e+12", "log10_rate_constant_per_s": {"rev-vdW-DF2": [7.4, 8.3, 8.9], "r²SCAN+rVV10": [6.8, 7.8, 8.5], "optB88-vdW": [6.7, 7.7, 8.4], "RPBE": [5.8, 7.0, 7.8], "range": [1.6, 1.3, 1.1], "range_without_RPBE": [0.7, 0.6, 0.5]}}}, "in_rev-vdW-DF2": {"apart": {"Hf(MeCp)(NH)*": "Hf to 4 Hf and 1 N; N to 1 Hf", "H*": "H to 1 Hf", "Hf(NH)*": "Hf to 4 Hf and 1 N; N to 1 Hf", "MeCpH*": "C to 1 Hf (×4); H to 1 Hf"}, "along_the_path": {"before": {"eV_against_the_top_on_the_structures_mesh": -0.77, "parting_Hf1–C6_Å": 2.44, "forming_C13–H17_Å": 1.14, "bonded": "Hf to 4 Hf and 1 N; C to 1 Hf (×4); N to 1 Hf"}, "top": {"eV_against_the_top_on_the_structures_mesh": 0.0, "parting_Hf1–C6_Å": 3.28, "forming_C13–H17_Å": 1.12, "bonded": "Hf to 4 Hf and 1 N; C to 2 Hf (×2); C to 1 Hf (×2); N to 1 Hf"}, "after": {"eV_against_the_top_on_the_structures_mesh": -0.14, "parting_Hf1–C6_Å": 4.15, "forming_C13–H17_Å": 1.11, "bonded": "Hf to 4 Hf and 1 N; C to 1 Hf (×3); C to 2 Hf; N to 1 Hf"}}, "at_the_top": {"bonds_to_the_slab_Å": {"Hf1–N(s)": [2.1], "Hf1–Hf(s)": [3.07, 3.1, 3.14, 3.2], "C6–Hf(s)": [2.73, 2.85], "C7–Hf(s)": [2.49], "C9–Hf(s)": [2.41], "C11–Hf(s)": [2.54, 2.86], "N15–Hf(s)": [2.11]}, "own_bonds_Å": {"Hf1–H3": 2.33, "C2–C6": 1.53, "C6–C7": 1.5, "C7–C9": 1.4, "C9–C11": 1.46, "C6–C13": 1.54, "C11–C13": 1.53, "Hf1–N15": 1.97}, "bader_charge_e": -1.26, "bader_charges_e": {"Hf1": 1.09, "C2": 0.01, "C6": -0.3, "C7": -0.19, "C9": -0.19, "C11": -0.31, "C13": 0.0, "N15": -1.47}, "work_function_eV": {"clean": 2.87, "with_it": 2.97}, "d_band_centre_of_the_bonded_atoms_when_clean_eV": 1.44, "largest_move_of_a_slab_atom_Å": 0.4, "wavenumbers_cm-1": "48i 63 74 86 116 156 168 172 199 227 267 280 312 344 419 447 546 563 585 629 691 695 759 806 853 873 941 947 985 1006 1019 1075 1120 1131 1207 1228 1314 1361 1364 1389 1408 1444 2674 2696 2753 2838 2944 2955 3061 3086 3419", "structure_Å": "Hf1 0.00 0.00 2.09; C2 2.73 -0.95 3.32; H3 2.02 -0.09 3.25; H4 3.70 -0.48 3.08; H5 2.74 -1.24 4.39; C6 2.45 -2.16 2.42; C7 3.54 -3.18 2.55; H8 4.58 -2.92 2.77; C9 3.00 -4.47 2.59; H10 3.57 -5.38 2.76; C11 1.57 -4.38 2.31; H12 0.95 -5.25 2.61; C13 1.20 -2.98 2.81; H14 1.05 -2.98 3.92; N15 -1.72 0.96 2.16; H16 -2.26 1.25 2.98; H17 0.25 -2.60 2.36; Hf(s) -2.02 1.13 0.08; Hf(s) 1.10 2.13 -0.04; Hf(s) 2.11 -0.98 -0.02; Hf(s) -1.02 -1.98 -0.07; N(s) 0.03 0.09 -0.01; Hf(s) 2.96 -3.92 0.24; Hf(s) 0.09 -4.95 -0.07"}}, "run_times": ["a search for a fragment's poses with the learned potential PET-MAD (96 atoms): 904 s on 16 vCPUs (AMD EPYC).", "a search for a step's saddles with the learned potential PET-MAD (97 atoms): 4,305 s on 16 vCPUs (AMD EPYC).", "rev-vdW-DF2 search for a saddle and its ends in our DFT code, with the learned potential PET-MAD choosing the steps (97 atoms): 2,836 s on 16 vCPUs (AMD EPYC).", "rev-vdW-DF2 relaxation of a slab in our DFT code (80 atoms): 41 s on 16 vCPUs (AMD EPYC).", "rev-vdW-DF2 single point on a slab in our DFT code, with a search for lower electronic states, 3 runs (80 to 97 atoms): 36 to 578 s each on 16 vCPUs (AMD EPYC).", "r²SCAN+rVV10 single point on a slab in our DFT code, with a search for lower electronic states, 2 runs (80 to 97 atoms): 328 to 904 s each on 16 vCPUs (Intel Xeon).", "optB88-vdW single point on a slab in our DFT code, with a search for lower electronic states, 2 runs (80 to 97 atoms): 97 to 99 s each on 16 vCPUs (AMD EPYC, Intel Xeon).", "RPBE single point on a slab in our DFT code, with a search for lower electronic states, 2 runs (80 to 97 atoms): 74 to 116 s each on 16 vCPUs (AMD EPYC, Intel Xeon).", "searches for saddles and their ends with a learned potential, and not DFT (97 atoms): 39 s on one shared H100.", "rev-vdW-DF2 force constants of an adsorbate by finite differences in our DFT code, 3 runs (97 atoms): 813 to 1,246 s each on 16 vCPUs (AMD EPYC, Intel Xeon)."]}